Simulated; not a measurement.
{"formula": "NiFe2O4", "space_group": "Imma", "property": "the electronic and static permittivities, Born charges and optical vibrations at Γ", "method": {"name": "the dielectric response, starting from the crystal as relaxed in PBE0", "program": "our DFT code", "run_in": "PBE0", "as_run": ["Our DFT code calculated the response to a field and the vibrations at Γ by perturbation theory in PBE0, for the relaxed crystal, in its magnetic order. The force constants come from a coarser k-mesh than usual, on which soft polar vibrations come out too soft."], "by_quantity": ["birefringence: PBE0, of the electrons alone, at long wavelengths; in size", "refractive index: PBE0, of the electrons alone, at long wavelengths"], "in_general": "Perturbation theory gives the electronic permittivity and, except in most magnets, the Born charges. Where it can't take the ground state's functional, another stands in. Harmonic vibrations give the ions' part. Against measurements, r²SCAN's electronic permittivity was typically 5% off (HSE06's 2%), at worst 31% high or 66% low, and the top frequency 3%. Across 120 crystals, r²SCAN's static permittivity was typically 4% off below 20, and 21% above. Our DFT code gives the electrons' response and force constants. A repeat uses VASP. Our own scripts take slopes where runs give only forces or Berry phases, impose symmetry and sum rules, find the modes, and apply Gonze and Lee's formulas.", "caveats": ["The real crystal is a cubic inverse spinel, with Ni and Fe mixed on the octahedral sites. This is an ordered model of it, in Imma, whose a and b axes lie at 45° to the cube's."]}, "notes": ["Our DFT code calculated the response to a field and the vibrations at Γ by perturbation theory in PBE0, for the relaxed crystal, in its magnetic order. The force constants come from a coarser k-mesh than usual, on which soft polar vibrations come out too soft."], "values": {"electronic_permittivity": 5.3, "static_permittivity": 14.1, "refractive_index": 2.301, "birefringence": 0.059, "lowest_optical_vibration_at_Γ_in_cm⁻¹": 146, "highest_vibration_at_Γ_without_the_longitudinal_shift_in_cm⁻¹": 718, "highest_vibration_at_Γ_with_the_longitudinal_shift_in_cm⁻¹": 718}, "structure": {"cell": {"a": 5.914, "b": 5.892, "c": 8.303}, "sites": [["Ni", "4a", 0, 0, 0], ["Fe", "4c", 0.25, 0.25, 0.25], ["Fe", "4e", 0, 0.25, 0.6209], ["O", "8h", 0, 0.0145, 0.2488], ["O", "8i", 0.2417, 0.25, 0.0096]], "relaxed_in": "PBE0", "starting_structure": "a calculated one from the Materials Project"}, "notes_on_the_results": {"notes": ["Electronic permittivity ε∞, with the ions held: 5.40 along a, 5.13 along b and 5.36 along c, with a mean of 5.30. Well below the gap and above the vibrations, the mean gives a refractive index of 2.301, and the birefringence is 0.059.", "Born charges in e, as means over directions: Ni +1.95 (principal values +1.64, +2.11 and +2.11), Fe1 +3.86 (principal values +3.40, +3.96 and +4.21), Fe2 +3.34, O1 −2.36 (principal values −3.17, −2.16 and −1.74), O2 −2.22 (principal values −3.16, −1.91 and −1.58).", "Static permittivity, with the ions free and the cell held: 16.5 along a, 12.4 along b and 13.3 along c, with a mean of 14.1. Of the 8.78 that the ions add to the mean, 1.93 comes from the vibration at 325 cm⁻¹ (kinetic energy 59% O, 28% Ni and 13% Fe), 1.53 from that at 365 cm⁻¹ (66% O, 19% Ni and 15% Fe) and 1.27 from that at 368 cm⁻¹ (67% O, 17% Fe and 16% Ni). The lowest vibration that adds 0.1 or more is at 149 cm⁻¹ (67% Fe and 26% Ni), and adds 0.35. The polar vibrations' mean frequency, weighted by what each adds and taken over inverse squares, is 303 cm⁻¹.", "Optical vibrations at Γ, without the longitudinal shift, run from 146 to 718 cm⁻¹, and number 39. The lowest one's kinetic energy is 75% Fe and 20% Ni, and the highest one's 100% O. With the field that a long polar wave brings, the polar vibrations reach 714 cm⁻¹ at most, so the highest frequency is still the 718 of one that isn't polar."]}, "run_times": {"this_calculation": ["Our DFT code, PBE0 DFPT Γ-point phonons with their ground state (14 atoms, 3×3×3 k-mesh, spin-polarised): 13 min on 16 vCPUs (AMD EPYC).", "Our DFT code, PBE0 single point (14 atoms, 4×4×4 k-mesh, spin-polarised): 3.5 min on 16 vCPUs (AMD EPYC).", "Our DFT code, PBE0 DFPT permittivity and Born charges with their ground state (14 atoms, 4×4×4 k-mesh, spin-polarised): 16 min on 32 vCPUs (Intel Xeon).", "Together these used 13 vCPU-hours."]}}